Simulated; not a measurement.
{"formula": "RbTlHgCl4", "space_group": "P2_1/m", "property": "refractive index and optical absorption", "method": {"name": "r²SCAN+rVV10 by independent particles, moved to HSE06's gap, without excitons, local fields, phonons or spin–orbit coupling", "program": "dft", "known_error": "In our tests on 54 crystals with direct gaps over 1.2 eV, it missed the refractive index measured below the gap by 3% on average, while Abbe numbers were about a quarter too high, and absorption near the edge was often only half the measured."}, "notes": ["If p, d or f levels of Tl and Hg form a band edge, spin–orbit coupling mixes them, which can brighten a weak or forbidden transition, though not one that parity forbids.", "The onsets share the error of HSE06's gap. In our tests on 150 semiconductors to which it gave 1 to 4 eV, HSE06 missed the measured gap by 0.3 eV on average, and was up to about 1 eV too narrow in ionic ones.", "In our tests on five halides of Tl or Pb, HSE06's gap with the coupling was 0.4 to 1.0 eV narrower than the measured one.", "Coordinates of k are in the reciprocal axes of the conventional cell.", "The remaining notes are on the crystal's structure and ground state.", "Without spin–orbit coupling, the gap in r²SCAN+rVV10 of a halide of Tl or Pb is typically about 10% too narrow."], "caution": "The crystal's structure or ground state is in some doubt; see the notes after the results.", "structure": {"cell": {"a": 7.234, "b": 7.03, "c": 8.823, "beta": 107.21}, "sites": [["Rb", "2e", 0.267, 0.25, 0.4557], ["Tl", "2e", 0.2872, 0.25, 0.9412], ["Hg", "2e", 0.7852, 0.25, 0.8295], ["Cl", "2e", 0.8845, 0.25, 0.5888], ["Cl", "2e", 0.9247, 0.25, 0.1157], ["Cl", "4f", 0.487, 0.0072, 0.2346]], "relaxed_in": "r²SCAN+rVV10", "starting_structure": "a calculated one from the Alexandria database"}, "values": {"refractive_index_at_long_wavelengths": 1.85, "electronic_permittivity": 3.41, "refractive_index_at_589_nm": 1.9, "refractive_index_at_589_nm_by_polarisation": {"along b": 1.84, "nearly perpendicular to the bc plane": 1.88, "at 3° from c": 1.96}, "birefringence_at_long_wavelengths": 0.105, "birefringence_at_589_nm": 0.115, "abbe_number": 25, "onset_of_direct_absorption_at_1_per_μm_eV": 4.23, "onset_above_band_gap_eV": 0.26, "onset_of_direct_absorption_at_10_per_μm_eV": 4.42, "direct_absorption_at_589_nm_per_μm": 0, "efficiency_of_an_ideal_solar_cell_0.5_μm_thick_by_direct_absorption_percent": 0.0}, "ground_state": {"method": "r²SCAN+rVV10", "program": "dft", "energy_above_hull_meV_per_atom": 47, "magnetic_order": "none"}, "notes_on_the_results": {"notes": ["Every transition is moved up by 0.83 eV, which makes the least direct gap 4.23 eV, as in HSE06. The band gap in HSE06 is 3.97 eV, and without phonons nothing is absorbed between the two.", "The transition across r²SCAN+rVV10's least direct gap, at a point near k = (0.24, 0.09, 0), is weak: its Kane energy 2|p|²/m is 0.43 eV, as a mean over polarisations. The first transition at that point whose mean Kane energy is 1 eV or more lies 2.00 eV higher.", "The polarisations' onsets lie close together: their spread, from where one reaches 1 per μm to where all do, is 0.07 eV.", "Up to 11 eV, the mean ε₂, smoothed by 0.1 eV, has peaks of 2.0 at 5.1 eV, 5.2 at 6.8 eV, 3.5 at 8.1 eV and 3.7 at 10.1 eV.", "The remaining notes are on the crystal's structure and ground state.", "The crystal's relaxation moved far from the starting structure."]}, "run_times": {"this_property": ["HSE06 single point with band energies (14 atoms, 18 k-points, bands at 9 k-points): 21 s on 16 vCPUs (Intel Xeon).", "r²SCAN+rVV10 single point with independent-particle optics (14 atoms, 40 k-points, 145 bands, k·p interpolation between the k-points): 95 s on 4 vCPUs (Intel Xeon).", "r²SCAN+rVV10 single point with independent-particle optics (14 atoms, 40 k-points, 1 k-point for the optics, 32 empty bands): 51 s on 4 vCPUs (Intel Xeon).", "Together these used 15 vCPU-minutes."]}}